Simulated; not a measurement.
{"formula": "Rb4Np3PuO12", "space_group": "Fmmm", "property": "band gap", "method": {"name": "HSE06, without phonons or spin–orbit coupling", "program": "dft", "known_error": "We have no test on such magnets, and in our tests on four magnetic dioxides of actinides HSE06 missed the measured gap by 0.3 eV on average."}, "notes": ["HSE06 with spin–orbit coupling isn't set up here for magnets.", "Spin–orbit coupling, which is left out, splits a partly filled f shell, and may change this gap markedly.", "The remaining notes are on the crystal's structure and ground state.", "A partly filled 5f shell has several states in r²SCAN, and a calculation can end in one that is up to 0.1 eV per atom above the lowest, with another gap and another ranking of the magnetic orders. An order of the 5f electrons can distort a crystal far more here than it really does: in our tests it strained a cubic one by 3.5%.", "The ground state's moments on neptunium and plutonium are the spins alone, without the orbital moments that spin–orbit coupling brings. The real moments on neptunium and plutonium, and their order, may be quite different, or they may vanish.", "r²SCAN puts the filled 5f levels of neptunium and plutonium too high and the empty ones too low, so the real gap may be much wider than r²SCAN's, as it was by 1.5 to 2 eV in our tests of three dioxides.", "The ground state's band edges weren't searched for again with spin–orbit coupling, so its gap with that may be too wide. The ground state's two gaps alone don't show whether spin–orbit coupling has inverted the bands.", "r²SCAN can choose the wrong magnetic order, or give one to a crystal that really has none."], "caution": "The crystal's structure or ground state is in some doubt; see the notes after the results.", "structure": {"cell": {"a": 8.639, "b": 12.206, "c": 12.259}, "sites": [["Rb", "8d", 0.25, 0, 0.25], ["Rb", "8e", 0.25, 0.25, 0], ["Np", "4a", 0, 0, 0], ["Np", "8c", 0, 0.25, 0.25], ["Pu", "4b", 0, 0, 0.5], ["O", "8f", 0.25, 0.25, 0.25], ["O", "8g", 0.2524, 0, 0], ["O", "16m", 0, 0.1314, 0.1308], ["O", "16m", 0, 0.1315, 0.3666]], "relaxed_in": "r²SCAN", "starting_structure": "a calculated one from the Alexandria database"}, "values": {"band_gap_eV": 2.36, "gap_type": null, "least_direct_gap_eV": null, "band_gap_with_spin_orbit_eV": null}, "ground_state": {"method": "r²SCAN", "program": "dft", "energy_above_hull_meV_per_atom": 49, "band_gap_eV": 0.77, "band_gap_with_spin_orbit_eV": 0.32, "magnetic_order": "antiferromagnetic", "kind_of_order_is_decided_in_this_method": false}, "notes_on_the_results": {"notes": ["Whether the gap is direct is left open, since the calculated cell, of 40 atoms, is nearly 8 copies of a smaller one, whose bands it folds together.", "The remaining notes are on the crystal's structure and ground state.", "The crystal's structure is within 0.1 Å of space group I4/mmm.", "The crystal's relaxation began in space group Im-3m with 20 atoms in the primitive cell, and didn't keep that symmetry.", "The magnetic order is undecided, since the states that were compared may fill their orbitals differently.", "Against the structure on which the magnetic orders were first compared, the lowest one's relaxation shifts atoms by up to 0.11 Å."]}, "run_times": {"this_property": ["HSE06 single point with band energies, with its SCF unconverged (40 atoms, 18 k-points, bands at 6 k-points, spin-polarised): 3.1 min on 32 vCPUs (Intel Xeon).", "HSE06 single point with band energies, 2 runs (40 atoms, 18 k-points, bands at 6 k-points, spin-polarised): 37 to 47 min each on 32 vCPUs (Intel Xeon).", "PBEsol+U single point, 2 runs (40 atoms, 4 k-points, spin-polarised): 62 s to 2.6 min each on 4 vCPUs (Intel Xeon).", "PBEsol+U search for the lowest filling of the orbitals (40 atoms, 4 k-points, spin-polarised, light settings): 11 min on 4 vCPUs (Intel Xeon).", "Together these used 48 vCPU-hours."]}}